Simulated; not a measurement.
{"formula": "YZr2Cu4Si4", "space_group": "Immm", "property": "plasma frequency and Fermi velocity", "method": {"name": "r²SCAN", "program": "The DFT code and BoltzTraP2 26.3.1", "known_error": "In our tests on 28 metals, its plasma frequencies missed the measured ones by 13% in the median and were mostly too high, most of all in the magnets Fe and FeSn, at 1.7 and 2.6 times the measured."}, "notes": ["BoltzTraP2 interpolated the bands from 520 irreducible k-points. The sums over the Fermi surface are at 300 K, without spin–orbit coupling. The plasma frequency is Drude's, unscreened. All electrons are taken to have one mean free path λ, which isn't calculated. Correlations that make electrons heavier are left out."], "values": {"plasma_frequency_eV": 3.08, "rms_fermi_velocity_1e5_m_per_s": 3.7, "resistivity_times_mean_free_path_1e-16_ohm_m2": 21.5, "lowest_plasma_frequency_eV": 2.45, "highest_plasma_frequency_eV": 3.54, "resistivity_times_mean_free_path_along_best_axis_1e-16_ohm_m2": 15.2, "resistivity_times_mean_free_path_along_worst_axis_1e-16_ohm_m2": 30.1}, "structure": {"cell": {"a": 3.954, "b": 6.523, "c": 13.18}, "sites": [["Y", "2a", 0, 0, 0], ["Zr", "4j", 0.5, 0, 0.3752], ["Cu", "8l", 0, 0.3081, 0.3285], ["Si", "4h", 0, 0.1827, 0.5], ["Si", "4i", 0, 0, 0.2199]], "relaxed_in": "r²SCAN", "starting_structure": "a calculated one from the Open Quantum Materials Database"}, "ground_state": {"method": "r²SCAN", "program": "dft", "energy_above_hull_meV_per_atom": 42, "magnetic_order": "none"}, "notes_on_the_results": {"notes": ["The plasma frequency is 3.54 eV along b, 3.15 along a and 2.45 along c, with a root mean square of 3.08. On their own k-mesh, these sums have 0.41 states per eV and atom at the Fermi level.", "The resistivity times λ is 15.2 × 10⁻¹⁶ Ω m² along b, 24.7 along a and 30.1 along c, with a harmonic mean of 21.5."]}, "run_times": {"this_property": ["r²SCAN single point with band energies, 5 runs (11 atoms, 240 k-points): from 8 s (bands at 77 k-points) to 21 s (bands at 320 k-points) on 16 vCPUs (AMD EPYC), summing to 70 s.", "BoltzTraP2, band interpolation and Boltzmann transport, 3 runs (11 atoms, 5 bands): from 4 s (77 irreducible k-points) to 5 s (520 irreducible k-points) on 4 vCPUs (AMD EPYC), summing to 13 s.", "Together these used 20 vCPU-minutes."]}}